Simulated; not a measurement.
{"formula": "CoRh2S4", "space_group": "Fd-3m", "property": "surface energy and band edges", "of": {"face": "(3 1 1)", "terminations": ["Rh, with 3 S at 0.68 Å beneath it as cut", "3 S, with S at 0.19 Å beneath it as cut"]}, "method": {"name": "r²SCAN on a slab, with HSE06 for the band edges that are marked so", "program": "dft", "known_error": "Magnets with a gap are untested, and on ten faces of other crystals ionisation energies were on average 0.8 eV too low in r²SCAN and 0.4 eV off in HSE06, and up to 1.7 and 1.1 too low."}, "notes": ["Those differ slightly, which adds to the error of any difference between the runs, and can by itself fail a check.", "The slab was started in the crystal's magnetic order, and no other was tried at the face.", "The band edges given are the crystal's own.", "The surface stress is rough: in our test on one face of a metal, it went from 0.8 to 1.9 N/m with the mesh and the thickness.", "The moments are sizes, for each element's outermost atoms, however deep those lie. Each is within a sphere whose radius is about 0.4 of its atom's shortest bond, so a change in that bond at the face changes the value by that alone.", "The cut breaks 11.3 Rh–S (2.37 Å) and 2.5 Co–S (2.28 Å) bonds per nm², for the two new faces together.", "The slab's two sides differ, so its energy and stress are their means, and any pair of numbers is in the order of the terminations.", "The slab's atoms weren't shaken in DFT, so any distortion that orders the orbitals at the face may have been missed. In our tests with a U on six faces whose ions have a choice of orbitals, shaking lowered two surface energies, by 12 and 23%.", "The slab is bare and stoichiometric. A learned potential (PET-OMat) chose its cut and starting positions, from which r²SCAN relaxed it, with its middle held. A reconstruction may have been missed.", "The remaining notes are on the crystal's structure and ground state.", "r²SCAN's large moments can open a gap in a chalcogenide or pnictide of Fe, Co or Ni that is really a metal, as FeSe is, though a real gap may also be over twice as wide.", "r²SCAN can choose the wrong magnetic order, or give one to a crystal that really has none."], "caution": "Some of these results are doubtful; see the notes after them.", "values": {"mean_surface_energy_J_per_m2": 1.11, "ionisation_energy_eV": [5.34, 5.58], "electron_affinity_eV": [4.87, 5.11], "ionisation_energy_hse06_eV": [5.94, 6.53], "electron_affinity_hse06_eV": [4.5, 5.09], "work_function_eV": [5.04, 5.27], "mean_tensile_surface_stress_averaged_over_directions_N_per_m": 0.4, "outer_atoms_move_out_from_slab_middle_A": [{"Rh": -0.43}, {"S": {"least": -0.39, "greatest": -0.04}}], "moment_within_spheres_of_topmost_atoms_μB": [{"Co": 2.14}, {"Co": 2.12}], "their_moment_within_spheres_in_the_crystal_μB": [{"Co": 2.11}, {"Co": 2.11}]}, "structure": {"origin_choice": 2, "cell": {"a": 9.822}, "sites": [["Co", "8a", 0.125, 0.125, 0.125], ["Rh", "16d", 0.5, 0.5, 0.5], ["S", "32e", 0.2589, 0.2589, 0.2589]], "relaxed_in": "r²SCAN", "starting_structure": "a calculated one from the Materials Project", "slab": {"atoms": 84, "thickness_A": 17.8, "surface_cell": {"a": 6.95, "b": 12.03, "gamma": 106.8}}}, "ground_state": {"method": "r²SCAN", "program": "dft", "energy_above_hull_meV_per_atom": 0, "magnetic_order": "antiferromagnetic"}, "notes_on_the_results": {"notes": ["The slab has no gap. That may be because its faces have states of their own or charge passes between them, but also because its d or f electrons have filled other orbitals than in the crystal, so all its values are doubtful.", "HSE06 was run on a mesh that is coarse for a slab with no gap, so its band edges are less sure."]}, "run_times": {"this_property": ["The learned potential PET-OMat, first guess at the structure, which DFT may not use (14 atoms): 7 s on 4 vCPUs (Intel Xeon).", "The learned potential PET-OMat, screening and relaxations of candidate slabs, 4 runs: from 60 s (at most 96 atoms, 1 face) to 6.6 min (at most 96 atoms, 7 faces) on 16 vCPUs, summing to 13 min.", "r²SCAN single point, 16 runs (spin-polarised): from 22 s (42 atoms, 9 k-points, cell with vacuum) to 11 min (84 atoms, 15 k-points, cell with vacuum) on 16 vCPUs (AMD EPYC), summing to 76 min.", "r²SCAN single point, 3 runs (14 atoms, spin-polarised): from 68 s (150 k-points) to 1.9 min (180 k-points) on 4 vCPUs (AMD EPYC), summing to 4.3 min.", "r²SCAN single point, 2 runs (84 atoms, spin-polarised, cell with vacuum): 7.4 min (40 k-points) and 9.6 min (64 k-points) on 32 vCPUs (AMD EPYC).", "r²SCAN relaxation in a fixed cell, 8 runs (spin-polarised, cell with vacuum): from 74 s (42 atoms, 16 k-points, 7 steps) to 8.6 min (70 atoms, 24 k-points, 5 steps) on 16 vCPUs (AMD EPYC), summing to 35 min.", "HSE06 single point with band energies (14 atoms, 3×3×3 k-mesh, bands at 4 k-points, spin-polarised): 63 s on 16 vCPUs (AMD EPYC).", "r²SCAN single point with band energies, 2 runs (14 atoms, bands at 1 k-point, spin-polarised): 12 s (3×3×3 k-mesh) and 19 s (5×5×5 k-mesh) on 4 vCPUs (AMD EPYC).", "r²SCAN single point with band energies (70 atoms, 48 k-points, bands at 17 k-points, spin-polarised, cell with vacuum): 11 min on 16 vCPUs (AMD EPYC).", "HSE06 single point, with its SCF unconverged (42 atoms, 9 k-points, spin-polarised, cell with vacuum): 7.6 min on 16 vCPUs (AMD EPYC).", "HSE06 single point, with its SCF unconverged (56 atoms, 6 k-points, spin-polarised, cell with vacuum): 7.0 min on 32 vCPUs (AMD EPYC).", "HSE06 single point, 2 runs (42 atoms, 9 k-points, spin-polarised, cell with vacuum): 2.1 to 2.9 h each on 16 vCPUs (AMD EPYC).", "HSE06 single point (56 atoms, 6 k-points, spin-polarised, cell with vacuum): 4.0 h on 32 vCPUs (AMD EPYC).", "r²SCAN single point (70 atoms, 15 k-points, spin-polarised, cell with vacuum): 17 min on 16 vCPUs (AMD EPYC).", "r²SCAN relaxation in a fixed cell, with its SCF unconverged (84 atoms, 18 k-points, spin-polarised, cell with vacuum, 3 steps): 6.3 h on 16 vCPUs (AMD EPYC).", "r²SCAN relaxation in a fixed cell (84 atoms, 18 k-points, spin-polarised, cell with vacuum, 4 steps): 5.6 h on 32 vCPUs (Intel Xeon).", "Together these used 542 vCPU-hours.", "These runs were for 3 cuts of its faces together."]}}